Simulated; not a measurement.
{"formula": "CsZnPO4", "space_group": "Pnma", "property": "refractive index and optical absorption", "method": {"name": "r²SCAN by independent particles, moved to HSE06's gap, without excitons, local fields, phonons or spin–orbit coupling", "program": "dft", "known_error": "In our tests on 54 crystals with direct gaps over 1.2 eV, it missed the refractive index measured below the gap by 3% on average, while Abbe numbers were about a quarter too high, and absorption near the edge was often only half the measured."}, "notes": ["The remaining notes are on the crystal's structure and ground state.", "The gap in r²SCAN is typically 20 to 30% too narrow, by our tests."], "caution": "The crystal's structure or ground state is in some doubt; see the notes after the results.", "values": {"refractive_index_at_long_wavelengths": 1.6, "electronic_permittivity": 2.55, "refractive_index_at_589_nm": 1.61, "birefringence_at_long_wavelengths": 0.008, "birefringence_at_589_nm": 0.008, "abbe_number": 69, "onset_of_direct_absorption_at_1_per_μm_eV": 6.87, "onset_above_band_gap_eV": 0.89, "onset_of_direct_absorption_at_10_per_μm_eV": 7.61, "direct_absorption_at_589_nm_per_μm": 0, "efficiency_of_an_ideal_solar_cell_0.5_μm_thick_by_direct_absorption_percent": 0.0}, "structure": {"cell": {"a": 8.806, "b": 5.523, "c": 9.723}, "sites": [["Cs", "4c", 0.0046, 0.25, 0.2084], ["Zn", "4c", 0.3231, 0.25, 0.9175], ["P", "4c", 0.2129, 0.25, 0.5775], ["O", "4c", 0.0398, 0.25, 0.5782], ["O", "4c", 0.2764, 0.25, 0.7238], ["O", "8d", 0.2257, 0.5245, 1.0015]], "relaxed_in": "r²SCAN", "starting_structure": "a calculated one from the Materials Project"}, "ground_state": {"method": "r²SCAN", "program": "dft", "energy_above_hull_meV_per_atom": 15, "magnetic_order": "none"}, "notes_on_the_results": {"notes": ["Every transition is moved up by 1.20 eV, which makes the least direct gap 5.99 eV, as in HSE06. That is also its band gap, to within 0.02 eV.", "The transition across r²SCAN's least direct gap, at Γ, is forbidden or nearly so: its Kane energy 2|p|²/m is under 0.01 eV. The first transition at that point whose mean Kane energy is 1 eV or more lies 0.91 eV higher.", "Direct absorption that is under 1 per μm, but can still matter in a thick piece, begins at the least direct gap of 5.99 eV.", "Some polarisation reaches 1 per μm at 6.72 eV, and at 7.05 eV all of them do, a spread of 0.33 eV. By axis, it is first reached at 7.05 eV along a, 6.72 eV along b and 6.82 eV along c.", "Up to 13 eV, the mean ε₂, smoothed by 0.1 eV, has peaks of 1.3 at 8.2 eV and 1.8 at 10.8 eV.", "The onsets share the error of HSE06's gap. In our tests on crystals other than halides to which it gave 4 to 6 eV, HSE06 missed 14 measured band gaps by 0.4 eV on average, nearly always too narrow, and 28 edges of absorption by as much, either way.", "The remaining notes are on the crystal's structure and ground state.", "The crystal lies 15 meV per atom above another structure of this formula, one from the Materials Project in space group P2_1/c."]}, "run_times": {"this_property": ["HSE06 single point with band energies (28 atoms, 18 k-points, bands at 7 k-points): 24 s on 16 vCPUs (AMD EPYC).", "r²SCAN single point with independent-particle optics (28 atoms, 54 k-points, 196 bands, k·p interpolation between the k-points): 77 s on 4 vCPUs (AMD EPYC).", "r²SCAN single point with independent-particle optics (28 atoms, 54 k-points, 1 k-point for the optics, 58 empty bands): 38 s on 4 vCPUs (AMD EPYC).", "Together these used 14 vCPU-minutes."]}}